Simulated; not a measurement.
{"formula": "FeVTe4", "space_group": "C2/m", "property": "altermagnetism and spin splitting", "method": {"name": "r²SCAN+rVV10", "program": "dft", "known_error": "Its classing of a given order agreed with a second analysis for all 137 antiferromagnets in our tests, so it is as sure as the calculated order and structure."}, "notes": ["The values leave out spin–orbit coupling.", "The remaining notes are on the crystal's structure and ground state.", "r²SCAN+rVV10 can give a metal moments that are too large, or that the real one lacks, and can choose the wrong order."], "caution": "The crystal's structure or ground state is in some doubt; see the notes after the results.", "structure": {"cell": {"a": 13.175, "b": 3.635, "c": 6.601, "beta": 100.3}, "sites": [["Fe", "2a", 0, 0, 0], ["V", "2d", 0, 0.5, 0.5], ["Te", "4i", 0.1249, 0, 0.3676], ["Te", "4i", 0.3793, 0, 0.1188]], "relaxed_in": "r²SCAN+rVV10", "starting_structure": "a calculated one from the Alexandria database"}, "values": {"is_altermagnet": false, "largest_spin_moment_within_a_sphere_μB": 2.53}, "ground_state": {"method": "r²SCAN+rVV10", "program": "dft", "energy_above_hull_meV_per_atom": 89, "magnetic_order": "antiferromagnetic", "kind_of_order_is_decided_in_this_method": false}, "notes_on_the_results": {"notes": ["In the calculated order, spins are parallel out to 6.60 Å, and opposed in all of the Fe–V pairs at 6.82 Å and in all of the Fe–Fe pairs at 6.83 Å. The real crystal's pattern can be another.", "It isn't an altermagnet, since a translation takes one spin's atoms to the other's, which makes the two spins' bands the same at every k-point. None of the orders that were searched is one.", "The remaining notes are on the crystal's structure and ground state.", "The magnetic order is undecided, since the lowest states are too close to rank with confidence."]}}